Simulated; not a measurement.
{"material": "amorphous SiO₂/largely crystalline HfO₂ with an oxide layer of Ge, at 3.6×10¹⁴ cations/cm²", "family": "thinner and thicker dipole layers between amorphous silica and largely crystalline hafnia", "design": {"dopant": "Ge", "codopant": null, "share": 50, "cations": 4}, "added_cations_1e14_per_cm2": {"Ge": 3.63}, "method": "Learned potentials made this structure. NEP89 quenched the two films, and PET-MAD relaxed them, and then, with every mass set to 25 u, melted the middle of the stack at 5000 K, held it at 3200 K for 4.5 ps, cooled it to 1400 K in 9 ps and then to 100 K, and relaxed it. r²SCAN at 500 eV (PAW, Γ point, dipole correction) then relaxed it for up to 12 steps, towards 0.12 eV/Å. Atoms tagged 0 stayed where the potentials put them, and those tagged 2 moved as one body. The undoped stacks' and crystalline oxides' values were calculated beforehand in the DFT code, with the same PAW files. A threshold shift is the vacuum step of a blank, which is the same stack with a layer of HfO₂, less this stack's. The blank's layer has as many cations as this one. What HSE06 adds to the blank is taken from a blank with eight. No cell was tested for whether bonds still join the silica to the hafnia.", "check_against_measurements": "At this dose the method failed its check. With La, Al and Y, mean shifts from the blank were 0.165 V off, where predicting no shift gives 0.166, though the three came out in the measured order. From the stack with no layer, which wasn't the check's zero, they were 0.05 V off. The measured values were interpolated or scaled from other doses, and the other elements and quantities are unchecked at this one. No measured shift was compared for Ge.", "limits": "There is no silicon channel, gate metal or fixed charge, and the layer was put at the interface by hand. The potentials have no explicit long-range electrostatics. PET-MAD's energies favour large dipoles more than r²SCAN's do, so it probably exaggerates differences between layers. The slab's free faces can set its gap. The melt's height is fixed by an assumed volume for each oxide, which the added thickness mostly repeats.", "note": "This is one small glass. Its step scatters from glass to glass by 0.6 to 1.2 V, depending on the layer, so only the mean of many is a prediction. A state's shares are as the DFT code divides it among the atoms, and another division would give other shares.", "zero_of_the_shifts": "The blank only adds HfO₂ to HfO₂, which should shift nothing, yet its vacuum step lies 0.21 ± 0.05 V from that of the stack with no layer, for an unknown cause. So the zero of these shifts is unsure by about that much, and those from the blank were mostly more negative than the measured ones.", "threshold_shift_of_all_cells_V": {"mean": 0.013, "standard_error": 0.075, "cells": 125, "mean_from_the_stack_with_no_layer": 0.232}, "r2SCAN": {"vacuum_step_hafnia_less_silica_eV": -0.779, "slab_gap_eV": 4.194, "highest_filled_state_shares": {"O": 0.95, "Si": 0.0, "Hf": 0.05, "Ge": 0.0}, "lowest_empty_state_shares": {"O": 0.42, "Si": 0.0, "Hf": 0.56, "Ge": 0.01}, "threshold_shift_V": -1.064, "largest_force_left_eV_per_angstrom": 0.112, "dopants": {"Ge": {"effective_coordination_number": 4.2, "oxygen_bond_angstrom": 1.772, "share_of_its_oxygens_on_Si": 0.07, "share_of_its_oxygens_on_Hf": 0.79}}, "Si_O_Si_bridges": 47, "oxygens_on_one_Si": 2, "O_O_bonds": 0}, "structure_from_the_learned_potentials": {"cell_angstrom": [10.5, 10.5, 28.0], "elements": "O Si O Si O O O Si Si Si Si O O O O O O O Si O O O O O O O O Si Si O O O Si Si Si Si O O O O O Si O Si Si O O Si O O O Si Si Si O O Si O O O O O O O O O O Si Si O O Si O O O Hf Hf O O O O Hf Hf O O Hf O O O Hf Hf O Hf O O O O O O Hf Hf Hf O Hf Hf O O O O O O O O O Hf Hf Hf O O O O Hf Hf O O O Hf O O Hf O Hf Hf O Hf O O O O Hf O O O O O O Ge Ge O Ge O O Ge O O O", "tags": "000111001000100001110011001000101100001100001110000111111100111110111110122111221122221221111121112222111211111111122221222222111121212122122222111111111111", "positions_angstrom": [[5.39, 8.342, 5.848], [2.246, 3.444, 5.931], [2.34, 6.485, 7.916], [2.46, 9.339, 11.395], [9.089, 5.412, 10.576], [6.331, 9.298, 12.583], [1.194, 2.421, 5.214], [0.856, 8.887, 6.43], [7.768, 4.682, 10.077], [4.861, 2.137, 6.546], [2.404, 6.354, 6.286], [0.125, 1.775, 7.539], [9.752, 9.266, 10.236], [1.341, 10.381, 5.992], [5.27, 7.155, 8.163], [6.27, 3.005, 6.558], [5.158, 4.375, 8.406], [3.162, 3.107, 9.972], [2.426, 1.93, 10.863], [5.332, 6.777, 12.678], [3.773, 2.955, 5.639], [7.704, 4.504, 8.442], [8.861, 10.22, 12.522], [3.814, 5.073, 11.499], [3.962, 6.274, 5.918], [1.108, 8.76, 8.027], [2.375, 8.291, 10.14], [6.443, 4.4, 7.411], [5.823, 9.786, 6.461], [7.312, 9.922, 5.872], [7.411, 10.435, 10.388], [1.628, 7.661, 5.691], [5.38, 5.318, 11.837], [6.517, 2.756, 11.658], [0.986, 2.712, 8.519], [5.941, 8.342, 9.019], [6.418, 5.698, 6.419], [5.719, 9.681, 8.09], [2.949, 0.398, 11.124], [1.013, 9.416, 12.136], [4.353, 1.982, 8.097], [0.433, 1.247, 6.035], [5.031, 0.62, 5.988], [8.786, 10.09, 6.425], [9.936, 9.163, 11.851], [5.223, 8.336, 10.441], [3.63, 8.719, 12.422], [1.553, 7.498, 8.929], [9.752, 8.802, 6.162], [9.444, 0.815, 5.573], [1.853, 4.984, 5.596], [2.495, 4.452, 12.31], [0.136, 5.15, 10.232], [5.169, 8.33, 12.036], [8.241, 0.184, 15.981], [2.365, 2.794, 12.263], [7.337, 10.462, 12.015], [5.52, 2.525, 10.406], [0.121, 3.906, 9.166], [8.699, 10.322, 8.04], [7.557, 8.18, 9.15], [6.428, 5.507, 10.606], [5.914, 3.97, 12.609], [0.449, 6.588, 9.586], [1.196, 1.726, 9.827], [2.088, 3.343, 7.53], [1.155, 4.956, 11.498], [8.398, 9.56, 9.414], [4.578, 3.083, 9.225], [7.848, 3.277, 10.911], [6.715, 1.382, 12.465], [5.295, 6.881, 6.561], [0.884, 5.671, 17.056], [7.779, 0.529, 22.782], [7.451, 9.279, 20.969], [4.783, 5.725, 18.643], [4.797, 9.477, 18.672], [5.55, 7.542, 15.519], [10.22, 0.534, 22.731], [4.922, 9.285, 20.773], [8.768, 5.336, 13.339], [7.356, 4.157, 17.568], [1.088, 4.029, 21.258], [2.528, 4.028, 22.784], [4.969, 7.534, 22.731], [8.924, 5.779, 22.358], [8.374, 4.569, 15.892], [7.779, 4.029, 22.786], [2.201, 2.279, 20.97], [9.987, 2.213, 18.641], [3.993, 6.858, 14.742], [9.416, 7.717, 12.325], [1.9, 4.374, 15.8], [2.382, 2.746, 16.734], [2.529, 0.528, 22.784], [6.22, 9.543, 17.138], [6.008, 5.629, 17.055], [0.89, 0.683, 19.112], [7.451, 2.28, 20.97], [3.673, 5.778, 22.359], [3.674, 9.277, 22.357], [6.338, 4.03, 21.259], [6.078, 7.559, 18.968], [7.011, 7.519, 16.962], [10.219, 9.408, 18.704], [2.201, 9.279, 20.969], [3.541, 7.702, 18.354], [2.775, 8.156, 15.404], [8.41, 6.191, 17.919], [0.978, 3.686, 19.088], [8.759, 2.43, 14.069], [3.65, 4.122, 18.742], [8.835, 0.497, 18.606], [0.631, 7.485, 19.06], [2.805, 2.388, 18.625], [1.088, 0.529, 21.258], [8.925, 2.28, 22.359], [10.22, 4.034, 22.728], [10.174, 2.286, 20.774], [0.425, 4.063, 14.568], [7.779, 7.529, 22.783], [1.089, 7.529, 21.256], [8.924, 9.279, 22.358], [2.528, 7.528, 22.782], [10.173, 9.288, 20.772], [10.172, 5.788, 20.772], [2.033, 7.454, 17.101], [7.048, 2.205, 17.264], [8.819, 8.649, 17.497], [10.099, 5.605, 18.646], [2.201, 5.778, 20.969], [9.768, 9.031, 15.682], [6.338, 7.529, 21.258], [2.797, 5.005, 13.839], [6.338, 0.528, 21.257], [10.06, 2.259, 16.662], [7.451, 5.778, 20.972], [10.22, 7.534, 22.728], [3.332, 5.799, 16.324], [3.674, 2.278, 22.36], [4.923, 2.285, 20.775], [4.969, 4.033, 22.73], [4.97, 0.531, 22.73], [4.922, 5.788, 20.774], [3.632, 0.552, 18.49], [8.155, 7.789, 15.036], [9.214, 6.925, 13.877], [9.4, 1.367, 15.309], [8.932, 3.896, 18.845], [7.264, 0.491, 17.618], [6.278, 0.344, 19.177], [10.463, 0.126, 14.724], [9.196, 4.075, 14.491], [0.825, 9.136, 17.035], [0.143, 7.412, 14.785], [6.209, 4.338, 19.214]]}, "structure_after_r2SCAN": {"cell_angstrom": [10.5, 10.5, 28.0], "elements": "O Si O Si O O O Si Si Si Si O O O O O O O Si O O O O O O O O Si Si O O O Si Si Si Si O O O O O Si O Si Si O O Si O O O Si Si Si O O Si O O O O O O O O O O Si Si O O Si O O O Hf Hf O O O O Hf Hf O O Hf O O O Hf Hf O Hf O O O O O O Hf Hf Hf O Hf Hf O O O O O O O O O Hf Hf Hf O O O O Hf Hf O O O Hf O O Hf O Hf Hf O Hf O O O O Hf O O O O O O Ge Ge O Ge O O Ge O O O", "tags": "000111001000100001110011001000101100001100001110000111111100111110111110122111221122221221111121112222111211111111122221222222111121212122122222111111111111", "positions_angstrom": [[5.39, 8.342, 5.848], [2.246, 3.444, 5.931], [2.34, 6.485, 7.916], [2.442, 9.33, 11.385], [9.083, 5.412, 10.56], [6.305, 9.295, 12.57], [1.194, 2.421, 5.214], [0.856, 8.887, 6.43], [7.763, 4.679, 10.076], [4.861, 2.137, 6.546], [2.404, 6.354, 6.286], [0.125, 1.775, 7.539], [9.735, 9.254, 10.235], [1.341, 10.381, 5.992], [5.27, 7.155, 8.163], [6.27, 3.005, 6.558], [5.158, 4.375, 8.406], [3.126, 3.096, 9.931], [2.41, 1.912, 10.842], [5.299, 6.771, 12.645], [3.773, 2.955, 5.639], [7.704, 4.504, 8.442], [8.835, 10.195, 12.508], [3.806, 5.055, 11.461], [3.962, 6.274, 5.918], [1.108, 8.76, 8.027], [2.379, 8.278, 10.132], [6.443, 4.4, 7.411], [5.823, 9.786, 6.461], [7.312, 9.922, 5.872], [7.394, 10.442, 10.379], [1.628, 7.661, 5.691], [5.365, 5.315, 11.815], [6.491, 2.752, 11.656], [0.986, 2.712, 8.519], [5.941, 8.342, 9.019], [6.418, 5.698, 6.419], [5.719, 9.681, 8.09], [2.933, 0.381, 11.092], [0.995, 9.388, 12.113], [4.353, 1.982, 8.097], [0.433, 1.247, 6.035], [5.031, 0.62, 5.988], [8.786, 10.09, 6.425], [9.913, 9.136, 11.848], [5.21, 8.335, 10.431], [3.611, 8.719, 12.407], [1.553, 7.498, 8.929], [9.752, 8.802, 6.162], [9.444, 0.815, 5.573], [1.853, 4.984, 5.596], [2.494, 4.428, 12.281], [0.132, 5.149, 10.227], [5.146, 8.327, 12.026], [8.247, 0.052, 15.912], [2.368, 2.774, 12.237], [7.314, 10.457, 12.009], [5.479, 2.522, 10.415], [0.121, 3.906, 9.166], [8.699, 10.322, 8.04], [7.552, 8.182, 9.15], [6.424, 5.51, 10.597], [5.894, 3.974, 12.598], [0.447, 6.584, 9.576], [1.174, 1.712, 9.819], [2.088, 3.343, 7.53], [1.152, 4.95, 11.491], [8.388, 9.566, 9.417], [4.561, 3.086, 9.222], [7.816, 3.267, 10.892], [6.69, 1.378, 12.455], [5.295, 6.881, 6.561], [0.877, 5.507, 17.013], [7.747, 0.363, 22.719], [7.419, 9.113, 20.906], [4.768, 5.571, 18.587], [4.781, 9.324, 18.612], [5.549, 7.397, 15.458], [10.188, 0.368, 22.668], [4.89, 9.119, 20.71], [8.804, 5.215, 13.274], [7.328, 3.998, 17.489], [1.056, 3.862, 21.195], [2.496, 3.861, 22.721], [4.937, 7.367, 22.668], [8.893, 5.613, 22.295], [8.367, 4.415, 15.822], [7.747, 3.862, 22.724], [2.17, 2.112, 20.907], [9.975, 2.051, 18.58], [3.96, 6.769, 14.721], [9.404, 7.685, 12.313], [1.926, 4.245, 15.766], [2.405, 2.616, 16.678], [2.497, 0.362, 22.721], [6.204, 9.397, 17.069], [5.989, 5.479, 16.992], [0.866, 0.515, 19.047], [7.419, 2.114, 20.908], [3.641, 5.612, 22.296], [3.642, 9.111, 22.295], [6.306, 3.864, 21.196], [6.07, 7.408, 18.9], [7.005, 7.37, 16.909], [10.186, 9.255, 18.651], [2.169, 9.113, 20.906], [3.518, 7.552, 18.341], [2.773, 8.062, 15.427], [8.405, 6.036, 17.851], [0.962, 3.512, 19.024], [8.811, 2.305, 13.998], [3.617, 3.984, 18.702], [8.812, 0.35, 18.535], [0.607, 7.321, 18.994], [2.794, 2.237, 18.574], [1.056, 0.363, 21.196], [8.893, 2.113, 22.296], [10.188, 3.868, 22.665], [10.142, 2.12, 20.711], [0.457, 3.955, 14.519], [7.748, 7.362, 22.72], [1.057, 7.363, 21.193], [8.892, 9.112, 22.295], [2.497, 7.361, 22.719], [10.141, 9.122, 20.709], [10.14, 5.622, 20.71], [2.009, 7.301, 17.099], [7.0, 2.049, 17.189], [8.796, 8.506, 17.428], [10.076, 5.431, 18.584], [2.169, 5.611, 20.906], [9.776, 8.892, 15.629], [6.306, 7.363, 21.195], [2.816, 4.948, 13.807], [6.306, 0.362, 21.194], [10.072, 2.111, 16.598], [7.419, 5.612, 20.909], [10.188, 7.368, 22.666], [3.328, 5.692, 16.298], [3.642, 2.112, 22.297], [4.892, 2.118, 20.712], [4.937, 3.867, 22.668], [4.938, 0.364, 22.667], [4.89, 5.621, 20.711], [3.62, 0.395, 18.44], [8.153, 7.648, 14.977], [9.222, 6.807, 13.825], [9.415, 1.224, 15.244], [8.912, 3.724, 18.751], [7.243, 0.342, 17.547], [6.265, 0.186, 19.116], [10.479, -0.021, 14.662], [9.231, 3.953, 14.437], [0.798, 8.985, 16.992], [0.156, 7.269, 14.734], [6.191, 4.182, 19.144]]}, "run_times": ["melt and quench of 2 cells with the learned potential PET-MAD, 64 runs (156 atoms): 2,518 to 5,607 s each on 4 vCPUs (AMD EPYC, Intel Xeon).", "r²SCAN relaxation, 128 runs (156 atoms): 89 to 1,239 s each on 16 vCPUs (AMD EPYC, Intel Xeon).", "HSE06 single point, 3 runs (156 atoms): 444 to 1,556 s each on 16 vCPUs (AMD EPYC, Intel Xeon)."]}